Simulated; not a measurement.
{"formula": "IrCuAl2", "space_group": "Cmme", "property": "shifts of the vibrations at Γ with pressure", "method": {"name": "harmonic modes at Γ, from force constants by perturbation theory in r²SCAN, in cells with 2% less and more volume, with the shape and atoms relaxed", "program": "The DFT code, with our own scripts for the modes and their slopes", "known_error": "In our only test on a metal, Sb, the slope was nearly twice the measured one, while in 14 insulators without moments, half of 62 measured slopes, all under 10 cm⁻¹ per GPa, were met within 0.4."}, "notes": ["A Grüneisen parameter is −d ln ν/d ln V, and a slope is that times the frequency over the bulk modulus, both at zero pressure and 0 K.", "In our tests, two codes' Grüneisen parameters differed by up to 0.15 for lines above 170 cm⁻¹, and mostly by up to 0.4 for those from 90 to 150, and none under 90 was compared. For a line near 90 cm⁻¹ that pressure softens fast, they were −5.9 and −4.4.", "In our tests on 20 non-magnetic metals in r²SCAN, 1.5 times the k-points along each axis changed the highest line's Grüneisen parameter by 3% or less in 18, and by 10 and 14% in the other two.", "The k-points can move a metal's low modes far: in our tests a denser mesh raised one by half in one metal, and made a large imaginary one real in another.", "The values leave out spin–orbit coupling."], "caution": "Some of these results are doubtful; see the notes after them.", "structure": {"cell": {"a": 5.071, "b": 8.055, "c": 5.204}, "sites": [["Ir", "4g", 0, 0.25, 0.3195], ["Cu", "4a", 0.25, 0, 0], ["Al", "4b", 0.25, 0, 0.5], ["Al", "4g", 0, 0.25, 0.8279]], "relaxed_in": "r²SCAN", "starting_structure": "a calculated one from the Materials Project"}, "values": {"highest_mode_slope_cm-1_per_GPa": 3.5, "highest_mode_gruneisen_parameter": 1.3, "least_gruneisen_parameter_of_modes_from_50_cm-1": 1.3, "modes": [{"frequency_cm-1": 93, "symmetry": "B2g", "allowed_in": "Raman", "gruneisen_parameter": 1.6, "slope_cm-1_per_GPa": 0.8, "kinetic_energy_and_motion": "Ir 93%"}, {"frequency_cm-1": 117, "symmetry": "B3u", "allowed_in": "infrared", "gruneisen_parameter": 2.1, "slope_cm-1_per_GPa": 1.3, "kinetic_energy_and_motion": "Cu 73%, Ir 21%"}, {"frequency_cm-1": 120, "symmetry": "B2u", "allowed_in": "infrared", "gruneisen_parameter": 2.0, "slope_cm-1_per_GPa": 1.3, "kinetic_energy_and_motion": "Cu 56%, Ir 28%, Al 16%"}, {"frequency_cm-1": 120, "symmetry": "B1g", "allowed_in": "Raman", "gruneisen_parameter": 1.4, "slope_cm-1_per_GPa": 0.9, "kinetic_energy_and_motion": "Cu 78%, Al 22%"}, {"frequency_cm-1": 139, "symmetry": "B2g", "allowed_in": "Raman", "gruneisen_parameter": 2.4, "slope_cm-1_per_GPa": 1.8, "kinetic_energy_and_motion": "Cu 83%"}, {"frequency_cm-1": 141, "symmetry": "B3g", "allowed_in": "Raman", "gruneisen_parameter": 1.9, "slope_cm-1_per_GPa": 1.4, "kinetic_energy_and_motion": "Ir 99%"}, {"frequency_cm-1": 151, "symmetry": "Ag", "allowed_in": "Raman", "gruneisen_parameter": 1.6, "slope_cm-1_per_GPa": 1.2, "kinetic_energy_and_motion": "Ir 97%"}, {"frequency_cm-1": 158, "symmetry": "B1u", "allowed_in": "infrared", "gruneisen_parameter": 2.0, "slope_cm-1_per_GPa": 1.7, "kinetic_energy_and_motion": "Cu 68%, Ir 28%"}, {"frequency_cm-1": 199, "symmetry": "B3g", "allowed_in": "Raman", "gruneisen_parameter": 1.8, "slope_cm-1_per_GPa": 1.9, "kinetic_energy_and_motion": "Cu 78%, Al 22%"}, {"frequency_cm-1": 227, "symmetry": "B3u", "allowed_in": "infrared", "gruneisen_parameter": 1.83, "slope_cm-1_per_GPa": 2.2, "kinetic_energy_and_motion": "Al 85%, Ir 15%"}, {"frequency_cm-1": 255, "symmetry": "B1g", "allowed_in": "Raman", "gruneisen_parameter": 1.91, "slope_cm-1_per_GPa": 2.5, "kinetic_energy_and_motion": "Al 78%, Cu 22%"}, {"frequency_cm-1": 266, "symmetry": "B3u", "allowed_in": "infrared", "gruneisen_parameter": 2.36, "slope_cm-1_per_GPa": 3.3, "kinetic_energy_and_motion": "Al 92%"}, {"frequency_cm-1": 288, "symmetry": "B1u", "allowed_in": "infrared", "gruneisen_parameter": 2.04, "slope_cm-1_per_GPa": 3.1, "kinetic_energy_and_motion": "Al 81%"}, {"frequency_cm-1": 295, "symmetry": "B2g", "allowed_in": "Raman", "gruneisen_parameter": 2.1, "slope_cm-1_per_GPa": 3.2, "kinetic_energy_and_motion": "Al 85%"}, {"frequency_cm-1": 296, "symmetry": "B3g", "allowed_in": "Raman", "gruneisen_parameter": 1.64, "slope_cm-1_per_GPa": 2.5, "kinetic_energy_and_motion": "Al 77%, Cu 22%"}, {"frequency_cm-1": 301, "symmetry": "B2u", "allowed_in": "infrared", "gruneisen_parameter": 1.64, "slope_cm-1_per_GPa": 2.6, "kinetic_energy_and_motion": "Al 75%, Cu 22%"}, {"frequency_cm-1": 327, "symmetry": "Ag", "allowed_in": "Raman", "gruneisen_parameter": 2.15, "slope_cm-1_per_GPa": 3.7, "kinetic_energy_and_motion": "Al 97%"}, {"frequency_cm-1": 335, "symmetry": "B1u", "allowed_in": "infrared", "gruneisen_parameter": 1.79, "slope_cm-1_per_GPa": 3.1, "kinetic_energy_and_motion": "Al 98%"}, {"frequency_cm-1": 358, "symmetry": "B2g", "allowed_in": "Raman", "gruneisen_parameter": 1.96, "slope_cm-1_per_GPa": 3.7, "kinetic_energy_and_motion": "Al 94%"}, {"frequency_cm-1": 361, "symmetry": "B2u", "allowed_in": "infrared", "gruneisen_parameter": 2.01, "slope_cm-1_per_GPa": 3.8, "kinetic_energy_and_motion": "Al 91%"}, {"frequency_cm-1": 514, "symmetry": "B3g", "allowed_in": "Raman", "gruneisen_parameter": 1.3, "slope_cm-1_per_GPa": 3.5, "kinetic_energy_and_motion": "Al 100%"}], "bulk_modulus_GPa": 192, "percent_change_of_axes_for_1_percent_of_volume": {"a": 0.33, "b": 0.32, "c": 0.35}}, "ground_state": {"method": "r²SCAN", "program": "dft", "energy_above_hull_meV_per_atom": 0, "magnetic_order": "none"}, "notes_on_the_results": {"notes": ["If it's really a metal, free electrons largely hide the infrared lines.", "A separate calculation of its harmonic spectrum, by frozen waves, found no imaginary mode at its own wavevectors."]}, "run_times": {"this_property": ["r²SCAN relaxation in a fixed cell, 6 runs (8 atoms, 864 k-points): from 10 s (2 steps) to 17 s (4 steps) on 16 vCPUs (AMD EPYC), summing to 81 s.", "r²SCAN DFPT Γ-point phonons with their ground state, 3 runs (8 atoms, 864 k-points): 4.4 to 5.2 min each on 16 vCPUs (AMD EPYC), summing to 14 min.", "Together these used 4.2 vCPU-hours."]}}